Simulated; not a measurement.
{"formula": "LiBiS2", "space_group": "R-3m", "property": "band gap", "method": {"name": "HSE06, without phonons or spin–orbit coupling, but for the values that name the coupling", "program": "our DFT code", "known_error": "In our tests on 56 compounds of Tl, Pb or Bi, HSE06 without spin–orbit coupling missed the measured gap by 0.5 eV on average, and was usually too wide."}, "notes": ["The change that spin–orbit coupling makes to the gap is from HSE06 made self-consistent with it.", "In our tests on 16 gaps under 4 eV, HSE06 with the coupling was 0.2 eV narrower than measured on average, and it can be 1 eV narrower in an ionic crystal.", "Coordinates of k are in the reciprocal axes of the conventional cell."], "values": {"band_gap_eV": 2.02, "gap_type": "direct", "valence_top_at": "zone-boundary point k = (0, 0, 1.5)", "conduction_bottom_at": "zone-boundary point k = (0, 0, 1.5)", "least_direct_gap_eV": 2.02, "band_gap_with_spin_orbit_eV": 1.28, "least_direct_gap_with_spin_orbit_eV": 1.28}, "structure": {"cell": {"a": 3.964, "c": 18.991}, "sites": [["Li", "3a", 0, 0, 0], ["Bi", "3b", 0, 0, 0.5], ["S", "6c", 0, 0, 0.2539]], "relaxed_in": "r²SCAN", "starting_structure": "a calculated one from the Materials Project"}, "ground_state": {"method": "r²SCAN", "program": "our DFT code", "energy_above_hull_meV_per_atom": 0, "band_gap_eV": 1.76, "band_gap_with_spin_orbit_eV": 1.04, "magnetic_order": "none"}, "notes_on_the_results": {"notes": ["The remaining notes are on the crystal's structure and ground state.", "Only estimates put some other structures of this formula higher, so one may still be lower. They rest on stored DFT results in our DFT code's r²SCAN+rVV10 and VASP's r²SCAN+rVV10, shifted by a fit to the scale of our DFT code's r²SCAN. Only the shift depends on structures that a learned potential relaxed."]}, "run_times": {"this_property": ["Our DFT code, HSE06 single point with band energies, 2 runs (4 atoms): 6 s (108 k-points, bands at 3 k-points) and 7 s (49 k-points, bands at 1 k-point) on 16 vCPUs.", "Our DFT code, HSE06+SOC single point with band energies (4 atoms, 49 k-points, bands at 1 k-point): 9 s on 16 vCPUs (AMD EPYC).", "Together these used 5.9 vCPU-minutes."]}}